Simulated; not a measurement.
{"formula": "CuAm2(SO4)2(TeO3)2", "space_group": "P-1", "property": "refractive index and optical absorption", "method": {"name": "r²SCAN by independent particles, moved to HSE06's gap, without excitons, local fields, phonons or spin–orbit coupling", "program": "dft", "known_error": "In our test on PbTe, whose gap spin–orbit coupling nearly closes, this method falsely made it a solar cell of 28% efficiency."}, "notes": ["Spin–orbit coupling, which is left out, splits a partly filled f shell, and may change the gap and this spectrum markedly.", "The onsets share the error of HSE06's gap. We have no test on such magnets, and in our tests on four magnetic dioxides of actinides HSE06 missed the measured gap by 0.3 eV on average.", "Coordinates of k are in the reciprocal axes of the conventional cell.", "The remaining notes are on the crystal's structure and ground state.", "Nearly all the compounds of Am from which the hull is built are copies of like elements' compounds, so a missing competing phase is likelier than usual.", "A partly filled 5f shell has several states in r²SCAN, and a calculation can end in one that is up to 0.1 eV per atom above the lowest, with another gap and another ranking of the magnetic orders. In our tests against measurement, r²SCAN bound trivalent americium too weakly, by about 0.8 eV for each Am atom, and tetravalent by 0.4. So it can make americium divalent where it really isn't.", "The ground state's moments on americium are the spins alone, without the orbital moments that spin–orbit coupling brings. In trivalent americium, the usual kind, the orbital moment cancels the spin, so americium may really have no moment.", "r²SCAN puts the filled 5f levels of americium too high and the empty ones too low, so the real gap may be much wider than r²SCAN's, as it was by 1.5 to 2 eV in our tests of three dioxides.", "The ground state's two gaps alone don't show whether spin–orbit coupling has inverted the bands.", "With spin–orbit coupling a gap in r²SCAN is usually too narrow, unless the bands are inverted, so it needn't be nearer the real one than the gap without.", "r²SCAN can choose the wrong magnetic order, or give one to a crystal that really has none."], "caution": "Some of these results are doubtful; see the notes after them.", "values": {"refractive_index_at_long_wavelengths": 1.82, "electronic_permittivity": 3.33, "refractive_index_at_589_nm": 1.86, "refractive_index_at_589_nm_by_polarisation": {"at 33° from b": 1.79, "at 51° from c": 1.88, "at 26° from a": 1.9}, "birefringence_at_long_wavelengths": 0.095, "birefringence_at_589_nm": 0.11, "abbe_number": 33, "onset_of_direct_absorption_at_1_per_μm_eV": 3.43, "onset_above_band_gap_eV": 0.03, "onset_of_direct_absorption_at_10_per_μm_eV": 6.38, "direct_absorption_at_589_nm_per_μm": 0, "efficiency_of_an_ideal_solar_cell_0.5_μm_thick_by_direct_absorption_percent": 1.5}, "structure": {"cell": {"a": 5.228, "b": 8.063, "c": 8.289, "alpha": 61.44, "beta": 74.55, "gamma": 85.45}, "sites": [["Cu", "1a", 0, 0, 0], ["Am", "2i", 0.0664, 0.251, 0.5182], ["Te", "2i", 0.4923, 0.7322, 0.1497], ["S", "2i", 0.2577, 0.7463, 0.756], ["O", "2i", 0.1353, 0.7472, 0.9358], ["O", "2i", 0.1472, 0.5886, 0.7449], ["O", "2i", 0.1941, 0.9208, 0.5931], ["O", "2i", 0.2557, 0.9266, 0.1513], ["O", "2i", 0.267, 0.5622, 0.3865], ["O", "2i", 0.2672, 0.1841, 0.7656], ["O", "2i", 0.4528, 0.2678, 0.2699]], "relaxed_in": "r²SCAN", "starting_structure": "a guess, made by putting other elements into another crystal's structure, with its cell estimated from like compounds, by learned potentials and a fit to DFT's volumes"}, "ground_state": {"method": "r²SCAN", "program": "dft", "energy_above_hull_meV_per_atom": 0, "magnetic_order": "ferrimagnetic", "kind_of_order_is_decided_in_this_method": false}, "notes_on_the_results": {"notes": ["Spin–orbit coupling takes much of r²SCAN's gap, so this spectrum, which lacks it, may be far from the real one.", "Every transition is moved up by 2.74 eV, which makes the least direct gap 3.43 eV, as in HSE06. The band gap in HSE06 is 3.40 eV, and without phonons nothing is absorbed between the two.", "The transition across r²SCAN's least direct gap, at a point near k = (0.13, 0.24, 0.57), is forbidden or nearly so: its Kane energy 2|p|²/m is under 0.01 eV. No transition at that point up to 3.0 eV higher has a mean Kane energy of 1 eV.", "The polarisations' onsets lie close together: their spread, from where one reaches 1 per μm to where all do, is 0.02 eV.", "Up to 10 eV, the mean ε₂, smoothed by 0.1 eV, has peaks of 0.61 at 3.8 eV, 1.3 at 6.8 eV and 3.2 at 8.6 eV.", "The mean indices, the absorption, its onsets and the efficiency are from n and k averaged over the three principal polarisations, whose permittivities are the eigenvalues of the complex tensor. The electronic permittivity is the mean of those eigenvalues in the static limit, and so needn't be the mean index squared.", "The shift exceeds the gap that it corrects, so the strength of the absorption near the edge is uncertain. Where that absorption is strong, the index is uncertain too, even at long wavelengths. In a magnet one shift for all transitions is crude, and those within an ion's own shell, which colour many such crystals, are missing. Local fields, which are strong in a molecule or a molecular ion, would lower the index most along its bonds, and can halve the birefringence. With Am, spin–orbit coupling could lower the edge by anything from almost nothing to about 1.2 eV, and no value from this spectrum is corrected for that. If p, d or f levels of Am and Te form a band edge, spin–orbit coupling mixes them, which can brighten a weak or forbidden transition, though not one that parity forbids. r²SCAN misplaces the f levels of Am, so the transitions from or to them are unreliable.", "The remaining notes are on the crystal's structure and ground state.", "The magnetic order is undecided, since the lowest states are too close to rank with confidence.", "The gap depends on the order: in r²SCAN and on the same k-points, another state, with opposed spins and no net moment, has a gap that is 0.09 eV wider."]}, "run_times": {"this_property": ["HSE06 single point with band energies, 2 runs (21 atoms, 36 k-points, bands at 8 k-points, spin-polarised): 13 to 23 min each on 16 vCPUs (Intel Xeon).", "PBEsol+U single point, 2 runs (21 atoms, 12 k-points, spin-polarised): 46 to 66 s each on 4 vCPUs (Intel Xeon).", "PBEsol+U search for the lowest filling of the orbitals (21 atoms, 12 k-points, spin-polarised, light settings): 3.2 min on 4 vCPUs (Intel Xeon).", "r²SCAN single point with independent-particle optics, 2 runs (21 atoms, 160 k-points, spin-polarised): 3.4 min (1 k-point for the optics, 52 empty bands) and 18 min (88 empty bands, k·p interpolation between the k-points) on 16 vCPUs (Intel Xeon).", "Together these used 16 vCPU-hours."]}}